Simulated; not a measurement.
{"formula": "Tl5AsSe4Br2", "space_group": "Amm2", "property": "orbital make-up of the electronic states", "method": {"name": "r²SCAN+rVV10, with Löwdin's projections of the states", "program": "our DFT code", "known_error": "In our tests on 61 crystals, our DFT code and VASP agreed within 0.05 eV on a centre and 1 point on a share nine times in ten, but another choice of orbitals often changes a share by 10 to 60% of itself, and typically moves a centre by 0.1 eV, or by 0.3 for an early metal's d and 0.7 for a metal's p."}, "notes": ["Our DFT code projects the states on free atoms' orbitals, made orthogonal by Löwdin's method, and our own script averages over energy, so counts and shares are approximate.", "A shell's centre is the mean energy of the middle 80% of its filled states, over all its element's atoms, and its marks are the means around their 10% and 90% points. Its count includes its share of the bonds, so a formally empty shell has one too.", "Energies are from the valence-band top, and states are counted down to −17 eV. A shell may have gaps between its marks, so its centre is a mean and needn't be a level. Weight in a distant band can pull a mark far out, and the centre too.", "The shares of the highest filled and the lowest empty state are means over any states that are degenerate with them. Those within 0.3 eV can differ, since a flatter band nearby can outweigh that state.", "The rest of the states lies in shells that aren't named, such as most elements' outer s, or in no orbital, as between the atoms.", "These states are calculated without spin–orbit coupling, which would split Br 4p, Se 4p and Tl 6p.", "The remaining notes are on the crystal's structure and ground state.", "Without spin–orbit coupling, a narrow gap in r²SCAN+rVV10 of a compound of Sb, Te, Hg or Tl can be too wide as well as too narrow."], "caution": "The crystal's structure or ground state is in some doubt; see the notes after the results.", "values": {"filled_shells": {"Tl 6s": {"electrons_per_atom": 1.9, "centre_eV": -4.44, "lower_mark_eV": -5.9, "upper_mark_eV": -0.9}, "Tl 6p": {"electrons_per_atom": 1.0, "centre_eV": null, "lower_mark_eV": null, "upper_mark_eV": -1.1}, "As 4s": {"electrons_per_atom": 1.5, "centre_eV": -12.48, "lower_mark_eV": -15.2, "upper_mark_eV": -8.8}, "As 4p": {"electrons_per_atom": 2.9, "centre_eV": null, "lower_mark_eV": null, "upper_mark_eV": -3.4}, "Se 4p": {"electrons_per_atom": 4.4, "centre_eV": -2.19, "lower_mark_eV": null, "upper_mark_eV": -0.6}, "Br 4p": {"electrons_per_atom": 5.4, "centre_eV": -2.26, "lower_mark_eV": -4.1, "upper_mark_eV": -1.1}}, "shares_within_0.3_eV_of_the_valence_band_top_percent": {"Se 4p": 55, "Tl 6s": 23, "Br 4p": 14, "Tl 6p": 5, "As 4p": 1, "the rest": 2}, "shares_within_0.3_eV_of_the_conduction_band_bottom_percent": {"Se 4p": 50, "Tl 6p": 20, "As 4s": 19, "Tl 6s": 3, "Br 4p": 2, "As 4p": 2, "the rest": 6}, "shares_of_the_highest_filled_state_percent": {"Se 4p": 38, "Tl 6s": 36, "Br 4p": 22, "Tl 6p": 2, "the rest": 1}, "shares_of_the_lowest_empty_state_percent": {"Se 4p": 46, "Tl 6p": 25, "As 4s": 19, "Tl 6s": 2, "As 4p": 1, "Br 4p": 1, "the rest": 7}}, "structure": {"cell": {"a": 9.956, "b": 9.83, "c": 7.897}, "sites": [["Tl", "2a", 0, 0, 0], ["Tl", "8f", 0.257, 0.1827, 0.4152], ["As", "2b", 0.5, 0, 0.8598], ["Se", "4c", 0.3059, 0, 0.0289], ["Se", "4e", 0.5, 0.1961, 0.6965], ["Br", "4d", 0, 0.1994, 0.692]], "relaxed_in": "r²SCAN+rVV10", "starting_structure": "a calculated one from the Alexandria database"}, "ground_state": {"method": "r²SCAN+rVV10", "program": "our DFT code", "energy_above_hull_meV_per_atom": 44, "magnetic_order": "none"}, "notes_on_the_results": {"notes": ["Part of Tl 6p lies far down, among the s bands, which pull its lower mark down to −13.7 eV, and can pull its centre too, which comes out at −4.05 eV, so neither is given as a value.", "Part of As 4p lies far down, among the s bands, which pull its lower mark down to −12.9 eV, and can pull its centre too, which comes out at −5.92 eV, so neither is given as a value.", "Part of Se 4p lies far down, among the s bands, which pull its lower mark down to −5.7 eV, so that isn't given as a value.", "The remaining notes are on the crystal's structure and ground state.", "The crystal's relaxation moved far from the starting structure."]}, "run_times": {"this_property": ["Our DFT code, r²SCAN+rVV10 single point with density of states (12 atoms, 75 k-points, 486-point k-mesh for the density of states): 66 s on 16 vCPUs (Intel Xeon)."]}}